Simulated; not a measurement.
{"formula": "Mn2V3W(PO4)6", "space_group": "P1", "property": "refractive index and optical absorption", "method": {"name": "r²SCAN+U by independent particles, moved to HSE06's gap, without excitons, local fields, phonons or spin–orbit coupling", "program": "dft", "known_error": "We have no test on magnets, and in our tests on 54 other crystals with direct gaps over 1.2 eV, it missed the refractive index measured below the gap by 3% on average."}, "notes": ["In a magnet one shift for all transitions is crude, and those within an ion's own shell, which colour many such crystals, are missing. If p, d or f levels of W form a band edge, spin–orbit coupling mixes them, which can brighten a weak or forbidden transition, though not one that parity forbids, and can shrink the spread between polarisations.", "Spin–orbit coupling, which is left out, may change the gap and this spectrum.", "The onsets share the error of HSE06's gap. In our tests on 44 magnetic insulators of 3d metals, HSE06 missed the measured gap, mostly an edge of absorption, by 0.7 eV on average, and was usually too wide.", "The remaining notes are on the crystal's structure and ground state.", "The gap in r²SCAN+U may be too narrow, but a U on Mo or W can also open a gap in a crystal that is really a metal.", "The magnetic orders were compared without spin–orbit coupling, which is strong on W, and can change which is lowest.", "r²SCAN+U can choose the wrong magnetic order, or give one to a crystal that really has none.", "With a U, an order of the d orbitals can distort a crystal far more than it really does."], "caution": "Some of these results are doubtful; see the notes after them.", "structure": {"cell": {"a": 8.551, "b": 8.565, "c": 8.614, "alpha": 119.69, "beta": 90.29, "gamma": 119.63}, "sites": [["Mn", "1a", 0, 0, 0], ["Mn", "1a", 0.4986, 0.0046, 0.503], ["V", "1a", 0.1396, 0.7211, 0.8629], ["V", "1a", 0.3545, 0.2896, 0.6451], ["V", "1a", 0.642, 0.7252, 0.3624], ["W", "1a", 0.8543, 0.2948, 0.1479], ["P", "1a", 0.0418, 0.806, 0.2577], ["P", "1a", 0.2522, 0.5112, 0.4676], ["P", "1a", 0.4516, 0.2164, 0.9606], ["P", "1a", 0.5348, 0.7952, 0.0448], ["P", "1a", 0.7451, 0.5087, 0.549], ["P", "1a", 0.9567, 0.2187, 0.7524], ["O", "1a", 0.0528, 0.8333, 0.0945], ["O", "1a", 0.0846, 0.3377, 0.2691], ["O", "1a", 0.1154, 0.1946, 0.6999], ["O", "1a", 0.1874, 0.6243, 0.62], ["O", "1a", 0.2351, 0.9691, 0.415], ["O", "1a", 0.2605, 0.0358, 0.944], ["O", "1a", 0.3018, 0.3752, 0.4906], ["O", "1a", 0.3822, 0.8273, 0.0127], ["O", "1a", 0.411, 0.6831, 0.4443], ["O", "1a", 0.4436, 0.1837, 0.7678], ["O", "1a", 0.499, 0.4342, 0.1182], ["O", "1a", 0.5077, 0.5888, 0.8853], ["O", "1a", 0.5588, 0.831, 0.2398], ["O", "1a", 0.5855, 0.3236, 0.5568], ["O", "1a", 0.6128, 0.1884, 0.0009], ["O", "1a", 0.6847, 0.6244, 0.5064], ["O", "1a", 0.7348, 0.9875, 0.0703], ["O", "1a", 0.762, 0.0413, 0.5952], ["O", "1a", 0.8129, 0.3915, 0.3885], ["O", "1a", 0.8858, 0.8247, 0.324], ["O", "1a", 0.9096, 0.6823, 0.739], ["O", "1a", 0.9352, 0.1859, 0.9193], ["O", "1a", 0.9955, 0.4387, 0.8221], ["O", "1a", 0.9976, 0.5761, 0.1882]], "relaxed_in": "r²SCAN+U (U = 1.7 eV on Mn, 1 eV on V and 3 eV on W)", "starting_structure": "a calculated one from the Materials Project"}, "values": {"refractive_index_at_long_wavelengths": 1.81, "electronic_permittivity": 3.26, "refractive_index_at_589_nm": 1.91, "refractive_index_at_589_nm_by_polarisation": {"at 43° from c": 1.89, "at 49° from c": 1.91, "at 27° from b": 1.92}, "birefringence_at_long_wavelengths": 0.055, "birefringence_at_589_nm": 0.022, "abbe_number": null, "onset_of_direct_absorption_at_1_per_μm_eV": 2.17, "onset_above_band_gap_eV": 0.01, "onset_of_direct_absorption_at_10_per_μm_eV": 4.49, "direct_absorption_at_589_nm_per_μm": 0, "efficiency_of_an_ideal_solar_cell_0.5_μm_thick_by_direct_absorption_percent": 14.5}, "ground_state": {"method": "r²SCAN+U", "program": "dft", "energy_above_hull_meV_per_atom": 18, "magnetic_order": "antiferromagnetic"}, "notes_on_the_results": {"notes": ["Every transition is moved up by 0.82 eV, which makes the least direct gap 2.16 eV, as in HSE06. That is also its band gap, to within 0.02 eV.", "The transition across r²SCAN+U's least direct gap is weak: its Kane energy 2|p|²/m is 0.01 eV, as a mean over polarisations. That is summed over the 2 transitions within about 0.03 eV of the lowest. No transition at that point up to 3.0 eV higher has a mean Kane energy of 1 eV.", "Some polarisation reaches 1 per μm at 2.16 eV, and at 2.25 eV all of them do, a spread of 0.09 eV. The first polarisation lies at 36° from c and the last at 33° from a, 85° apart.", "Up to 9 eV, the mean ε₂, smoothed by 0.1 eV, has peaks of 0.31 at 2.5 eV, 0.32 at 3.8 eV and 1.8 at 4.9 eV.", "The mean index doesn't rise from 656 nm to 486, where it is 1.86 and 1.83, so it has no Abbe number.", "Sunlight (AM1.5G) offers 11.4 mA/cm² above the band gap of 2.15 eV, of which a film 500 nm thick on a mirror, with no reflection at its front, absorbs 8.5. With only the radiative loss of a perfect absorber with that gap, a film's efficiency would be 14.5%.", "HSE06 can hold up moments and open a false gap in a compound of a 4d or 5d metal that is really a metal, as many ruthenates and molybdates are.", "The remaining notes are on the crystal's structure and ground state.", "The crystal's relaxation began in space group R3 with 36 atoms in the primitive cell, and didn't keep that symmetry."]}, "run_times": {"this_property": ["HSE06 single point with band energies (72 atoms, 4 k-points, bands at 4 k-points, spin-polarised): 2.7 min on 32 vCPUs (AMD EPYC).", "r²SCAN+U single point with independent-particle optics (72 atoms, 45 k-points, 516 bands, k·p interpolation between the k-points, spin-polarised): 12 min on 16 vCPUs (AMD EPYC).", "r²SCAN+U single point with independent-particle optics (72 atoms, 45 k-points, 1 k-point for the optics, 149 empty bands, spin-polarised): 31 min on 16 vCPUs (AMD EPYC).", "Together these used 13 vCPU-hours."]}}